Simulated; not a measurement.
{"formula": "SnO2", "space_group": "Pbcn", "property": "point defect", "of": {"defect": "Ga on Sn's site"}, "method": {"name": "r²SCAN supercell at one k-point, searched from several starting structures in PBEsol, corrected for its size, and set against HSE06's band edges", "program": "VASP 6.6.1, with our DFT code for the band edges and the permittivity, and pydefect 0.10.1 for the correction", "known_error": "Twenty-four acceptors' levels were 0.26 eV from measured ones on average, and mostly too deep, and localised holes were up to 0.8 eV too deep; formation energies were 0.5 eV off for Schottky and Frenkel pairs, nearly all in halides, and a like calculation of neutral oxygen vacancies was 0.8 eV off."}, "notes": ["Charges from +3 to −1 were calculated, in a supercell of 96 atoms whose images lie 11.1 Å apart. There, at one mean-value k-point, away from Γ, VASP relaxed 16 defect structures with PBEsol, and then, with r²SCAN, the best at each charge that the defect held. A relaxation stops, often at its first step in the second functional, once it is predicted to gain under 4 meV more in the first or 8 meV in the second, and that gain is counted. One that runs out of steps may have up to 50 meV left. The size correction (after Kumagai and Oba) uses a static permittivity of 11.4 to 12.0 by axis.", "O₂ is taken as no richer than at 1000 K and 1 bar, and all else is at 0 K.", "The remaining notes are on the crystal's structure and ground state.", "The gap of an oxide of Zn, Cd, In or tetravalent Sn in r²SCAN is often half the real one."], "caution": "Some of these results are doubtful; see the notes after them.", "structure": {"cell": {"a": 4.731, "b": 5.745, "c": 5.239}, "sites": [["Sn", "4c", 0, 0.1651, 0.25], ["O", "8d", 0.2298, 0.1077, 0.5789]], "relaxed_in": "r²SCAN", "starting_structure": "a calculated one from the Open Quantum Materials Database"}, "values": {"host_band_gap_eV": 3.13, "stable_charges": [0, -1], "further_charges_may_be_stable": true, "transition_levels": [{"charges": "0/-1", "above_valence_band_eV": 1.36, "below_conduction_band_eV": 1.77, "kind": "hole localised at the defect"}], "formation_energy_with_fermi_level_at_valence_band_top_eV": {"0": 2.06, "-1": 3.43}, "formation_energy_with_fermi_level_in_mid_gap_eV": 1.86, "growth_for_these_energies": {"favours_the_defect": "most", "chemical_potentials_from_elements_at_0_K_eV": {"Ga": -3.57, "Sn": -3.36}, "in_equilibrium_with": ["O₂ gas at 1000 K and 1 bar", "solid Ga₂O₃ from the Materials Project"]}, "unpaired_electrons": {"0": 1, "-1": 0}, "capture_of_a_carrier": {"charge_before": 0, "captures": "electron", "zero_phonon_line_eV": 1.77, "relaxation_energy_eV": 1.13, "mean_phonon_energy_meV": 51, "huang_rhys_factor": 22.4, "classical_barrier_to_nonradiative_capture_eV": 0.09, "emission_peak_if_radiative_eV": null, "emission_width_at_300_K_eV": null}}, "ground_state": {"method": "r²SCAN", "program": "our DFT code", "energy_above_hull_meV_per_atom": 17, "magnetic_order": "none"}, "notes_on_the_results": {"notes": ["Aligned by the mean electrostatic potential, HSE06's valence-band top lies 0.89 eV below r²SCAN's, and its conduction-band bottom 0.14 eV above r²SCAN's, whose gap is 2.10 eV with the supercell's settings. These values leave out spin–orbit coupling, which hardly changes the ground state's gap. Unless it is said below, a deep level stays put while those edges move, so its depth changes by that edge's shift.", "At the level (0/−1) the hole is localised on a single O (one with 1 Ga and 2 Sn neighbours). Its energy is taken from the orbital that it empties, in the distorted cell with that orbital filled, since r²SCAN would spread it out, and moves with the valence-band top from r²SCAN to HSE06. It isn't known whether the defect can turn positive, since no starting structure put a second hole into the first one's distortion.", "At a charge of −1, it has 6 O at 1.99 to 2.06 Å, where Sn had 6 O at 2.04 to 2.11 Å. At a charge of 0 the defect has the localised hole. 78% of its orbital is on one O, with 10% on another O nearby. The first O's bond to Ga, of 1.99 Å, lengthens by 0.11 Å, and its 2 bonds to Sn, of 2.05 to 2.09 Å, lengthen by 0.13 Å.", "At a charge of 0 the defect can capture an electron from the conduction-band bottom, which frees 1.77 eV. The atoms then move, by 2.7 amu^½ Å in mass-weighted distance, and give 1.13 eV to phonons, so the emission peaks at 0.64 eV. Of that relaxation, 0.30 eV is the correction for the cell's size, mostly for the ions' polarisation beyond it. The motion and its forces are only those within the cell. By the forces that set off that motion, the phonons' mean energy is 51 meV, and so the Huang–Rhys factor is 22. That makes the band 0.56 eV wide at half its height in the cold, and 0.65 eV at 300 K. The two states' parabolas cross 0.09 eV up, which is the classical barrier to capture without light. Any error in HSE06's gap passes into these energies. Stiff modes rule the phonons' mean energy, so the Huang–Rhys factor is a lower bound. By these energies so much of what the capture frees goes to phonons that it would hardly give light, so its peak and width are only for information. In our tests in GaN, this method's emission peaks were 0.15 to 0.9 eV too low.", "At a charge of +1, r²SCAN's own state would be stable. It is left out, since this method can't put a further hole's energy on the same footing as the trapped first one's, so the defect may well turn positive.", "These further numbers aren't settled. A state at a charge of +1 isn't counted, since this method can't put a further, loosely held hole on the same footing as the trapped first one. If it is counted, then by r²SCAN's own states, at +3, +2, +1, 0 and −1, without the trapped one, (+1/0) lies 0.85 eV above the valence-band top.", "By this method a hole also traps itself in the perfect crystal, by 0.66 eV, so no more than the rest of its depth binds it to the defect.", "Only the nearest neighbours are listed, so longer bonds may be left out. HSE06 often makes so wide a gap too narrow, by a few tenths of an eV or, in the widest, by over 2 eV, so levels may lie further from one edge or both than is given, and one just inside the true gap may be missed. The edges' error also passes into the formation energies of charged states, and of those with a shallow or localised carrier.", "The remaining notes are on the crystal's structure and ground state.", "The crystal lies 17 meV per atom above another structure of this formula, one from the Materials Project in space group P4_2/mnm."]}, "run_times": {"this_property": ["Our DFT code, r²SCAN single point (12 atoms, 72 k-points): 7 s on 4 vCPUs (Intel Xeon Platinum 8488C).", "Our DFT code, HSE06 single point with band energies (12 atoms, 64 k-points, bands at 2 k-points): 21 s on 16 vCPUs (Intel Xeon 6975P-C).", "Our DFT code, r²SCAN single point with band energies (12 atoms, 128 k-points, bands at 4 k-points): 5 s on 4 vCPUs (AMD EPYC).", "Our DFT code, r²SCAN DFPT Γ-point phonons, permittivity and Born charges with their ground state (12 atoms, 120 k-points, further k-points of its own for the field's response): 2.6 min on 4 vCPUs (Intel Xeon 6975P-C).", "pydefect, finite-size charge corrections, 27 runs: 2 to 4 s each on 4 vCPUs, summing to 70 s.", "Its runs, timed or not, include those on the perfect crystal, and any on an element, but not those behind its hull of competing phases."]}}